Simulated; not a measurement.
{"material": "amorphous SiO₂/largely crystalline HfO₂ with an oxide layer of 50% Ga and 50% Mo", "family": "dipole layers between amorphous silica and largely crystalline hafnia", "design": {"dopant": "Ga", "codopant": "Mo", "share": 50}, "added_cations_1e14_per_cm2": {"Ga": 3.63, "Mo": 3.63}, "method": "Learned potentials made this structure. NEP89 quenched the two films, and PET-MAD relaxed them, and then, with every mass set to 25 u, melted the middle of the stack at 5000 K, held it at 3200 K for 4.5 ps, cooled it to 1400 K in 9 ps and then to 100 K, and relaxed it. r²SCAN at 500 eV (PAW, Γ point, dipole correction) then relaxed it for up to 12 steps, towards 0.12 eV/Å. Atoms tagged 0 stayed where the potentials put them, and those tagged 2 moved as one body. The undoped stacks' and crystalline oxides' values were calculated beforehand in the DFT code, with the same PAW files. A threshold shift is the vacuum step of a blank, which is the same stack with a layer of HfO₂, less this stack's.", "check_against_measurements": "This method missed its check: for six elements, differences between mean shifts were 0.32 V off, where 0.25 was allowed and predicting no change gives 0.44. That supports a large change's direction, and not its size. The other quantities are unchecked. No measured shift was compared for Ga. No measured shift was compared for Mo.", "limits": "There is no silicon channel, gate metal or fixed charge, and the layer was put at the interface by hand. The potentials have no explicit long-range electrostatics. PET-MAD's energies favour large dipoles more than r²SCAN's do, so it probably exaggerates differences between layers. The slab's free faces can set its gap. The melt's height is fixed by an assumed volume for each oxide, which the added thickness mostly repeats.", "note": "This is one small glass. Its step scatters from glass to glass by 0.6 to 1.2 V, depending on the layer, so only the mean of many is a prediction. A state's shares are as the DFT code divides it among the atoms, and another division would give other shares.", "zero_of_the_shifts": "The blank only adds HfO₂ to HfO₂, which should shift nothing, yet its vacuum step lies 0.26 ± 0.05 V from that of the stack with no layer, for an unknown cause. So the zero of these shifts is unsure by about that much, and those from the blank were mostly more negative than the measured ones.", "threshold_shift_of_all_cells_V": {"mean": -0.004, "standard_error": 0.075, "cells": 128, "mean_from_the_stack_with_no_layer": 0.261}, "r2SCAN": {"vacuum_step_hafnia_less_silica_eV": -1.22, "slab_gap_eV": 1.906, "highest_filled_state_shares": {"O": 0.93, "Si": 0.0, "Hf": 0.04, "Mo": 0.02, "Ga": 0.0}, "lowest_empty_state_shares": {"O": 0.36, "Si": 0.0, "Hf": 0.03, "Mo": 0.6, "Ga": 0.0}, "threshold_shift_V": -0.145, "largest_force_left_eV_per_angstrom": 0.09, "dopants": {"Ga": {"effective_coordination_number": 3.7, "oxygen_bond_angstrom": 1.821, "share_of_its_oxygens_on_Si": 0.14, "share_of_its_oxygens_on_Hf": 0.57}, "Mo": {"effective_coordination_number": 4.5, "oxygen_bond_angstrom": 1.833, "share_of_its_oxygens_on_Si": 0.21, "share_of_its_oxygens_on_Hf": 0.53}}, "Si_O_Si_bridges": 44, "oxygens_on_one_Si": 8, "O_O_bonds": 0}, "structure_from_the_learned_potentials": {"cell_angstrom": [10.5, 10.5, 30.0], "elements": "O O O O O Si Si O Si Si Si Si O O O O O O Si O O O Si O Si Si O Si Si O O O O O O Si O O O O Si O O O O Si Si Si O O O Si Si Si O O O O O O O Si O O O Si O O Si Si O O Hf O O O Hf Hf O O O O Hf O O Hf O O Hf O Hf O O O Hf O O O O O Hf Hf O O O O O O O Hf O O O O O O O Hf Hf Hf Hf O O O O O Hf O O Hf Hf O O Hf Hf O O Hf Hf O Hf Hf O O O Mo O O O O Ga Ga O O O Mo Ga Mo O O O O O O Mo O O Ga O O", "tags": "00011101110100101100001110110011101000110001010010101100001001111000111112211211212111211122221112222112222221121112112221112222221211211211122111111111111111111111111111", "positions_angstrom": [[0.65, 7.372, 8.76], [7.923, 1.244, 8.989], [8.606, 9.774, 5.976], [1.684, 3.567, 13.032], [3.208, 10.256, 10.844], [8.191, 6.518, 10.007], [7.054, 9.508, 6.418], [7.202, 5.977, 11.195], [8.052, 2.817, 9.339], [6.195, 4.696, 11.031], [3.577, 5.791, 7.351], [2.406, 6.607, 12.807], [9.646, 9.429, 8.283], [1.666, 3.479, 5.424], [8.979, 7.904, 10.288], [0.365, 2.667, 7.522], [9.684, 4.295, 12.55], [3.281, 3.548, 10.794], [6.63, 6.561, 7.154], [2.725, 1.775, 7.045], [2.504, 6.864, 6.751], [7.392, 6.573, 8.598], [1.888, 3.073, 11.491], [1.458, 1.516, 11.398], [5.267, 2.754, 13.204], [6.426, 0.661, 8.726], [5.569, 0.606, 10.056], [9.885, 4.204, 10.925], [10.016, 9.482, 6.715], [9.395, 3.806, 5.651], [9.282, 2.827, 10.364], [9.349, 5.392, 9.997], [6.69, 2.379, 16.871], [0.58, 0.2, 6.532], [5.379, 9.721, 12.204], [1.262, 1.297, 7.535], [8.175, 3.65, 7.964], [7.003, 2.709, 5.724], [6.824, 3.455, 10.201], [5.025, 5.311, 10.126], [0.353, 3.848, 6.375], [1.536, 0.612, 8.964], [5.041, 6.431, 7.442], [4.491, 1.686, 12.237], [3.737, 4.37, 6.605], [10.236, 4.531, 16.587], [5.783, 1.675, 6.034], [3.136, 2.977, 6.04], [6.164, 4.265, 18.882], [4.432, 2.27, 5.307], [9.627, 8.615, 17.617], [7.929, 3.869, 6.377], [3.443, 5.092, 10.251], [1.682, 0.178, 10.49], [6.676, 9.743, 7.991], [6.801, 7.912, 6.249], [5.627, 1.62, 7.668], [6.175, 0.134, 5.592], [2.921, 6.154, 11.362], [0.434, 5.36, 6.992], [0.163, 8.031, 6.298], [10.261, 8.543, 9.504], [0.649, 9.413, 10.583], [5.603, 4.15, 12.439], [0.883, 6.127, 13.018], [0.928, 6.899, 7.205], [2.892, 5.455, 8.782], [7.207, 5.324, 6.267], [4.641, 0.356, 11.323], [0.495, 4.608, 13.491], [0.951, 4.072, 10.615], [0.336, 4.506, 15.082], [8.678, 0.028, 20.515], [1.53, 0.098, 22.68], [10.274, 8.203, 24.69], [3.225, 1.315, 20.925], [3.361, 7.885, 19.597], [3.277, 1.514, 23.164], [0.05, 5.774, 17.513], [7.848, 8.994, 19.717], [6.778, 0.144, 24.635], [2.263, 9.397, 18.672], [10.275, 6.763, 23.167], [3.316, 9.123, 15.978], [2.702, 8.212, 13.042], [8.38, 4.968, 20.616], [5.026, 7.877, 22.877], [3.297, 6.432, 21.109], [1.618, 5.234, 20.57], [6.734, 6.501, 20.998], [5.026, 9.35, 24.265], [8.537, 5.349, 22.681], [3.276, 0.145, 24.637], [8.523, 7.875, 22.879], [1.486, 10.345, 20.52], [10.404, 9.168, 20.316], [6.822, 3.91, 21.216], [6.772, 8.203, 24.693], [5.026, 2.628, 22.873], [6.778, 5.393, 24.636], [5.026, 4.1, 24.264], [3.15, 2.415, 19.018], [8.328, 6.268, 18.978], [10.279, 5.394, 24.64], [3.276, 5.395, 24.638], [3.277, 8.205, 24.691], [8.537, 0.097, 22.681], [1.529, 5.347, 22.681], [10.278, 0.143, 24.638], [9.357, 10.384, 16.898], [10.232, 6.297, 20.916], [8.527, 2.626, 22.878], [6.225, 7.989, 17.257], [8.567, 3.551, 18.93], [8.213, 10.42, 13.064], [1.526, 7.876, 22.88], [4.819, 1.299, 18.861], [4.69, 1.948, 16.286], [3.275, 6.765, 23.166], [6.774, 6.764, 23.167], [1.527, 9.35, 24.266], [3.978, 3.576, 17.458], [5.17, 8.907, 19.623], [9.205, 0.974, 18.676], [5.031, 0.101, 22.68], [10.278, 2.953, 24.688], [8.527, 9.349, 24.266], [6.775, 2.954, 24.69], [1.529, 2.626, 22.877], [1.529, 4.099, 24.266], [6.69, 7.59, 19.082], [3.279, 2.954, 24.69], [6.825, 0.881, 20.974], [5.228, 4.962, 20.688], [6.776, 1.516, 23.165], [1.448, 3.793, 19.086], [5.658, 0.322, 15.348], [8.53, 4.099, 24.265], [10.153, 7.277, 18.91], [3.504, 3.975, 20.332], [4.971, 0.177, 20.512], [10.278, 1.512, 23.164], [5.028, 5.35, 22.679], [1.644, 6.764, 19.261], [3.228, 6.055, 14.122], [7.224, 3.95, 17.45], [1.316, 1.36, 19.037], [7.817, 9.664, 15.642], [5.123, 7.908, 14.655], [6.178, 5.114, 16.514], [6.03, 9.015, 15.84], [4.627, 5.273, 17.533], [4.84, 6.347, 19.06], [3.0, 1.303, 16.982], [8.616, 4.425, 16.352], [7.599, 0.694, 14.418], [2.152, 10.189, 17.009], [2.941, 7.389, 15.486], [0.601, 10.485, 16.195], [10.468, 3.048, 17.326], [10.21, 3.785, 20.665], [6.717, 2.133, 13.612], [10.313, 1.287, 21.007], [8.912, 1.43, 15.305], [10.379, 2.682, 19.187], [3.335, 6.448, 16.941], [1.272, 7.485, 15.508], [4.458, 8.639, 13.193], [4.449, 2.9, 14.582], [3.109, 9.212, 21.035]]}, "structure_after_r2SCAN": {"cell_angstrom": [10.5, 10.5, 30.0], "elements": "O O O O O Si Si O Si Si Si Si O O O O O O Si O O O Si O Si Si O Si Si O O O O O O Si O O O O Si O O O O Si Si Si O O O Si Si Si O O O O O O O Si O O O Si O O Si Si O O Hf O O O Hf Hf O O O O Hf O O Hf O O Hf O Hf O O O Hf O O O O O Hf Hf O O O O O O O Hf O O O O O O O Hf Hf Hf Hf O O O O O Hf O O Hf Hf O O Hf Hf O O Hf Hf O Hf Hf O O O Mo O O O O Ga Ga O O O Mo Ga Mo O O O O O O Mo O O Ga O O", "tags": "00011101110100101100001110110011101000110001010010101100001001111000111112211211212111211122221112222112222221121112112221112222221211211211122111111111111111111111111111", "positions_angstrom": [[0.65, 7.372, 8.76], [7.923, 1.244, 8.989], [8.606, 9.774, 5.976], [1.804, 3.513, 12.978], [3.198, 10.225, 10.846], [8.189, 6.49, 10.013], [7.054, 9.508, 6.418], [7.206, 5.952, 11.207], [8.092, 2.806, 9.332], [6.237, 4.637, 11.062], [3.577, 5.791, 7.351], [2.492, 6.492, 12.812], [9.646, 9.429, 8.283], [1.666, 3.479, 5.424], [8.978, 7.879, 10.286], [0.365, 2.667, 7.522], [9.776, 4.205, 12.544], [3.316, 3.447, 10.693], [6.63, 6.561, 7.154], [2.725, 1.775, 7.045], [2.504, 6.864, 6.751], [7.392, 6.573, 8.598], [1.935, 3.019, 11.437], [1.445, 1.482, 11.389], [5.404, 2.612, 13.215], [6.426, 0.661, 8.726], [5.555, 0.579, 10.04], [9.938, 4.168, 10.912], [10.016, 9.482, 6.715], [9.395, 3.806, 5.651], [9.353, 2.799, 10.316], [9.352, 5.364, 10.022], [6.851, 2.076, 16.84], [0.58, 0.2, 6.532], [5.398, 9.622, 12.143], [1.262, 1.297, 7.535], [8.175, 3.65, 7.964], [7.003, 2.709, 5.724], [6.89, 3.422, 10.227], [5.06, 5.222, 10.141], [0.353, 3.848, 6.375], [1.536, 0.612, 8.964], [5.041, 6.431, 7.442], [4.55, 1.609, 12.246], [3.737, 4.37, 6.605], [10.406, 4.241, 16.576], [5.783, 1.675, 6.034], [3.136, 2.977, 6.04], [6.387, 3.957, 18.877], [4.432, 2.27, 5.307], [9.886, 8.318, 17.564], [7.929, 3.869, 6.377], [3.476, 5.014, 10.219], [1.677, 0.151, 10.483], [6.676, 9.743, 7.991], [6.801, 7.912, 6.249], [5.627, 1.62, 7.668], [6.175, 0.134, 5.592], [2.96, 6.046, 11.354], [0.434, 5.36, 6.992], [0.163, 8.031, 6.298], [10.249, 8.531, 9.502], [0.64, 9.396, 10.576], [5.709, 4.036, 12.476], [0.966, 6.038, 13.061], [0.928, 6.899, 7.205], [2.892, 5.455, 8.782], [7.207, 5.324, 6.267], [4.65, 0.287, 11.314], [0.594, 4.501, 13.481], [1.002, 4.051, 10.587], [0.478, 4.3, 15.062], [8.849, -0.318, 20.474], [1.703, -0.282, 22.651], [10.447, 7.823, 24.661], [3.389, 0.961, 20.895], [3.536, 7.545, 19.581], [3.45, 1.135, 23.134], [0.233, 5.461, 17.522], [8.064, 8.671, 19.572], [6.952, -0.235, 24.606], [2.442, 9.065, 18.647], [10.448, 6.383, 23.138], [3.526, 8.879, 15.989], [2.812, 8.081, 13.059], [8.551, 4.63, 20.575], [5.199, 7.498, 22.847], [3.485, 6.076, 21.076], [1.792, 4.892, 20.542], [6.908, 6.153, 20.951], [5.2, 8.971, 24.236], [8.71, 4.969, 22.652], [3.449, -0.235, 24.607], [8.696, 7.495, 22.85], [1.658, 10.005, 20.487], [10.573, 8.824, 20.308], [7.006, 3.556, 21.184], [6.946, 7.824, 24.664], [5.199, 2.249, 22.844], [6.951, 5.014, 24.606], [5.2, 3.72, 24.235], [3.314, 2.07, 19.014], [8.508, 5.952, 18.934], [10.452, 5.014, 24.611], [3.45, 5.016, 24.609], [3.45, 7.825, 24.662], [8.71, -0.282, 22.652], [1.702, 4.968, 22.652], [10.452, -0.237, 24.609], [9.554, 10.079, 16.849], [10.394, 5.939, 20.895], [8.7, 2.246, 22.849], [6.348, 7.705, 17.212], [8.774, 3.232, 18.877], [8.291, 10.155, 13.057], [1.699, 7.496, 22.851], [4.99, 0.94, 18.834], [4.85, 1.679, 16.268], [3.448, 6.386, 23.136], [6.947, 6.385, 23.138], [1.7, 8.97, 24.237], [4.163, 3.272, 17.481], [5.367, 8.539, 19.641], [9.399, 0.659, 18.639], [5.204, -0.278, 22.651], [10.451, 2.574, 24.658], [8.7, 8.969, 24.236], [6.948, 2.575, 24.66], [1.702, 2.246, 22.847], [1.702, 3.72, 24.236], [6.866, 7.259, 19.019], [3.452, 2.574, 24.661], [6.997, 0.5, 20.944], [5.402, 4.617, 20.66], [6.949, 1.136, 23.136], [1.618, 3.447, 19.076], [5.795, 0.07, 15.272], [8.703, 3.72, 24.236], [10.321, 6.981, 18.894], [3.682, 3.626, 20.326], [5.139, -0.178, 20.481], [10.451, 1.133, 23.135], [5.201, 4.971, 22.65], [1.81, 6.445, 19.268], [3.364, 5.884, 14.067], [7.391, 3.653, 17.42], [1.489, 1.011, 19.0], [7.95, 9.439, 15.655], [5.279, 7.702, 14.574], [6.338, 4.822, 16.498], [6.185, 8.756, 15.807], [4.776, 4.977, 17.483], [5.015, 6.004, 19.022], [3.178, 1.011, 16.976], [8.789, 4.12, 16.336], [7.722, 0.481, 14.399], [2.314, 9.907, 17.009], [3.13, 7.154, 15.483], [0.795, 10.21, 16.139], [10.678, 2.754, 17.289], [10.371, 3.413, 20.659], [6.848, 1.922, 13.565], [10.48, 0.931, 20.968], [9.081, 1.162, 15.26], [10.535, 2.352, 19.148], [3.505, 6.171, 16.916], [1.465, 7.271, 15.521], [4.563, 8.524, 13.188], [4.625, 2.724, 14.618], [3.281, 8.862, 21.015]]}, "run_times": ["melt and quench of 2 cells with the learned potential PET-MAD, 64 runs (170 atoms): 2,516 to 6,238 s each on 4 vCPUs (AMD EPYC, Intel Xeon).", "r²SCAN relaxation, 128 runs (170 atoms): 104 to 777 s each on 16 vCPUs (AMD EPYC, Intel Xeon).", "HSE06 single point, 4 runs (170 atoms): 717 to 987 s each on 16 vCPUs (AMD EPYC, Intel Xeon)."]}